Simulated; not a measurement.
{"formula": "CaEu2NbO6", "space_group": "P2_1/c", "property": "plasma frequency and Fermi velocity", "method": {"name": "r²SCAN", "program": "The DFT code and BoltzTraP2 26.3.1", "known_error": "In our tests on 28 metals, its plasma frequencies missed the measured ones by 13% in the median and were mostly too high, most of all in the magnets Fe and FeSn, at 1.7 and 2.6 times the measured."}, "notes": ["BoltzTraP2 interpolated the bands from 570 irreducible k-points. The sums over the Fermi surface are at 300 K, without spin–orbit coupling. The plasma frequency is Drude's, unscreened. All electrons are taken to have one mean free path λ, which isn't calculated. Correlations that make electrons heavier are left out.", "r²SCAN puts europium's filled 4f states too high, so the real crystal may be a semiconductor, with no Fermi surface.", "These are the figures of the magnetic order that is given, and can change much with that order.", "The remaining notes are on the crystal's structure and ground state.", "r²SCAN can make the volume of a compound of divalent Eu 5% too small. It also binds trivalent Eu too weakly, by about 0.6 eV for each Eu atom beyond its usual error, in our test against measurement.", "r²SCAN can choose the wrong magnetic order in a metal."], "caution": "Some of these results are doubtful; see the notes after them.", "values": {"plasma_frequency_eV": 0.27, "rms_fermi_velocity_1e5_m_per_s": 0.16, "resistivity_times_mean_free_path_1e-16_ohm_m2": 116, "lowest_plasma_frequency_eV": 0.09, "highest_plasma_frequency_eV": 0.42, "resistivity_times_mean_free_path_along_best_axis_1e-16_ohm_m2": 52.4, "resistivity_times_mean_free_path_along_worst_axis_1e-16_ohm_m2": 698}, "structure": {"cell": {"a": 5.656, "b": 5.922, "c": 9.89, "beta": 124.55}, "sites": [["Ca", "2a", 0, 0, 0], ["Eu", "4e", 0.2316, 0.0566, 0.7455], ["Nb", "2d", 0.5, 0, 0.5], ["O", "4e", 0.1607, 0.1777, 0.4487], ["O", "4e", 0.26, 0.7183, 0.4327], ["O", "4e", 0.3836, 0.0504, 0.2697]], "relaxed_in": "r²SCAN", "starting_structure": "a guess, made by putting other elements into another crystal's structure, and relaxing or resizing it with learned potentials"}, "ground_state": {"method": "r²SCAN", "program": "dft", "energy_above_hull_meV_per_atom": 0, "magnetic_order": "antiferromagnetic", "kind_of_order_is_decided_in_this_method": false}, "notes_on_the_results": {"notes": ["The plasma frequency is 0.42 eV along b, 0.19 along a and 0.09 normal to the ab plane, with a root mean square of 0.27. On their own k-mesh, these sums have 1.48 states per eV and atom at the Fermi level.", "The resistivity times λ is 52.4 × 10⁻¹⁶ Ω m² along b, 190 along a and 698 normal to the ab plane, with a harmonic mean of 116.", "A plasma frequency under 0.2 eV may be mostly the k-mesh's noise.", "The remaining notes are on the crystal's structure and ground state.", "Its Eu has a moment of about 6 μB, which marks it as trivalent, or nearly so. The real trivalent ion has no moment in its ground state, since its orbital moment, which is left out here, cancels its spin. r²SCAN also puts its one empty majority-spin 4f level at or just above the Fermi level, which closes any real gap or makes it far too narrow.", "The magnetic order is undecided, since the lowest states are too close to rank with confidence.", "r²SCAN puts europium's filled 4f states too high, which often closes a gap. In that functional the crystal's electrons nearly fill whole bands, so the real one may well be a semiconductor."]}, "run_times": {"this_property": ["r²SCAN single point with band energies, 6 runs (20 atoms, 336 k-points, spin-polarised): from 2.6 min (bands at 84 k-points) to 5.8 min (bands at 320 k-points) on 16 vCPUs (Intel Xeon), summing to 24 min.", "BoltzTraP2, band interpolation and Boltzmann transport, 3 runs (20 atoms, 12 bands): from 4 s (84 irreducible k-points) to 5 s (570 irreducible k-points) on 4 vCPUs, summing to 14 s.", "Together these used 6.4 vCPU-hours."]}}